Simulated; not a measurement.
{"formula": "Na2LiCrF6", "space_group": "P2_1/c", "property": "band gap", "method": {"name": "HSE06, without phonons or spin–orbit coupling", "program": "dft", "known_error": "In our tests on 44 magnetic insulators of 3d metals, HSE06 missed the measured gap, mostly an edge of absorption, by 0.7 eV on average, and was usually too wide."}, "notes": ["The least direct gap is taken within one spin.", "Excitations within a partly filled d shell can absorb light far below this gap.", "Coordinates of k are in the reciprocal axes of the conventional cell.", "The remaining notes are on the crystal's structure and ground state.", "r²SCAN+U can choose the wrong magnetic order, or give one to a crystal that really has none."], "caution": "The crystal's structure or ground state is in some doubt; see the notes after the results.", "structure": {"cell": {"a": 5.289, "b": 5.463, "c": 9.198, "beta": 124.75}, "sites": [["Na", "4e", 0.2336, 0.0563, 0.7488], ["Li", "2a", 0, 0, 0], ["Cr", "2d", 0.5, 0, 0.5], ["F", "4e", 0.161, 0.196, 0.4526], ["F", "4e", 0.2573, 0.7117, 0.4487], ["F", "4e", 0.3518, 0.03, 0.2567]], "relaxed_in": "r²SCAN+U (U = 1 eV on Cr)", "starting_structure": "a calculated one from the Alexandria database"}, "values": {"band_gap_eV": 5.94, "gap_type": "indirect, but nearly direct", "valence_top_at": "Γ", "conduction_bottom_at": "zone-boundary point k = (0.5, 0.5, −0.5)", "least_direct_gap_eV": 5.95, "least_direct_gap_at": "Γ", "sizes_of_the_largest_moments_within_atomic_spheres_μB": {"Cr": 2.42}}, "ground_state": {"method": "r²SCAN+U", "program": "dft", "energy_above_hull_meV_per_atom": 2, "band_gap_eV": 4.18, "magnetic_order": "ferromagnetic", "kind_of_order_is_decided_in_this_method": false}, "notes_on_the_results": {"notes": ["Both edges belong to the majority spin.", "The remaining notes are on the crystal's structure and ground state.", "Learned potentials relaxed some other structures of this formula and put them higher, and DFT didn't calculate them, so one may still be lower.", "The magnetic order is undecided, since the lowest states are too close to rank with confidence.", "The gap depends on the order: in r²SCAN+U and on the same k-points, another state, with opposed spins and no net moment, has a gap that is 0.08 eV wider."]}, "run_times": {"this_property": ["HSE06 single point with band energies (20 atoms, 24 k-points, bands at 4 k-points, spin-polarised): 42 s on 16 vCPUs (Intel Xeon)."]}}